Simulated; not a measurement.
{"formula": "GaTaO4", "space_group": "C2/m", "property": "electric field gradients and quadrupole couplings", "method": {"name": "r²SCAN", "program": "dft", "known_error": "In our tests on 74 crystals, 83 quadrupole couplings of various elements lay typically 10% from the measured ones, and within 25% four times in five, though small ones can be far off."}, "notes": ["The gradients are for atoms at rest. Vzz is the tensor's principal value of largest size. A coupling is the size of eQVzz/h, for the isotope's tabulated quadrupole moment Q (Stone, IAEA, INDC(NDS)-0833, 2021). A site's number counts its element's sites in the structure's order.", "Spin–orbit coupling is left out, which can move the gradients at and beside Ta. In our tests it moved some heavy elements' by next to nothing, and Bi's in Bi₂Se₃ by over half.", "The remaining notes are on the crystal's structure and ground state.", "In a wide-gap oxide of Ti, V, Nb, Ta, Mo or W, the gap in r²SCAN is typically 0 to 15% below the measured edge of absorption, by our tests."], "caution": "Some of these results are doubtful; see the notes after them.", "structure": {"cell": {"a": 12.488, "b": 3.803, "c": 6.599, "beta": 107.87}, "sites": [["Ga", "4i", 0.1964, 0, 0.3129], ["Ta", "4i", 0.1045, 0, 0.7286], ["O", "4i", 0.0548, 0, 0.3678], ["O", "4i", 0.1382, 0, 0.0154], ["O", "4i", 0.2583, 0, 0.6459], ["O", "4i", 0.3632, 0, 0.2989]], "relaxed_in": "r²SCAN", "starting_structure": "a calculated one from the Open Quantum Materials Database"}, "values": {"sites": {"Ga": {"Vzz_1e21_V_per_m2": 2.11, "asymmetry": 0.93, "Vzz_axis": "at 81° to its shortest bond (to O)", "isotope": "69Ga", "quadrupole_coupling_size_MHz": 8.74, "highest_NQR_line_MHz": 4.96}, "Ta": {"Vzz_1e21_V_per_m2": 7.16, "asymmetry": 0.93, "isotope": "181Ta", "quadrupole_coupling_size_MHz": 549, "highest_NQR_line_MHz": 107}, "O1": {"Vzz_1e21_V_per_m2": 4.26, "asymmetry": 0.02, "isotope": "17O", "quadrupole_coupling_size_MHz": 2.64, "highest_NQR_line_MHz": 0.792}, "O2": {"Vzz_1e21_V_per_m2": 3.67, "asymmetry": 0.27, "isotope": "17O", "quadrupole_coupling_size_MHz": 2.27, "highest_NQR_line_MHz": 0.672}, "O3": {"Vzz_1e21_V_per_m2": 2.86, "asymmetry": 0.32, "isotope": "17O", "quadrupole_coupling_size_MHz": 1.77, "highest_NQR_line_MHz": 0.522}, "O4": {"Vzz_1e21_V_per_m2": -4.36, "asymmetry": 0.62, "isotope": "17O", "quadrupole_coupling_size_MHz": 2.7, "highest_NQR_line_MHz": 0.761}}}, "ground_state": {"method": "r²SCAN", "program": "dft", "energy_above_hull_meV_per_atom": 11, "magnetic_order": "none"}, "notes_on_the_results": {"notes": ["By Löwdin's projections, Ga's p orbital along the axis of Vzz holds 0.42 electrons, and the two across it 0.43 each on average. These counts move charge from anions to cations, so they compare only between sites with like neighbours, and to about 0.03 electron. In our tests an imbalance of under 0.2 electron followed the gradient poorly.", "Where the asymmetry is near 1, Vzz's sign and axis say little.", "The remaining notes are on the crystal's structure and ground state.", "The crystal lies 11 meV per atom above another structure of this formula, one built by analogy with a form of InTaO₄, in space group P2/c."]}, "run_times": {"this_property": ["r²SCAN single point with electric field gradients (12 atoms, 270 k-points): 19 s on 4 vCPUs (AMD EPYC).", "r²SCAN single point (12 atoms, 270 k-points): 23 s on 4 vCPUs (AMD EPYC).", "Together these used 2.8 vCPU-minutes."]}}